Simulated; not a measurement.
{"formula": "K2Pt(CN)4", "space_group": "Pccn", "property": "electric field gradients and quadrupole couplings", "method": {"name": "r²SCAN", "program": "dft", "known_error": "In our tests on 74 crystals, 83 quadrupole couplings of various elements lay typically 10% from the measured ones, and within 25% four times in five, though small ones can be far off."}, "notes": ["The gradients are for atoms at rest. Vzz is the tensor's principal value of largest size. A coupling is the size of eQVzz/h, for the isotope's tabulated quadrupole moment Q (Stone, IAEA, INDC(NDS)-0833, 2021). A site's number counts its element's sites in the structure's order.", "Spin–orbit coupling is left out, which can move the gradients at and beside Pt. In our tests it moved some heavy elements' by next to nothing, and Bi's in Bi₂Se₃ by over half.", "The remaining notes are on the crystal's structure and ground state.", "The gap in r²SCAN is typically 20 to 30% too narrow, by our tests.", "With spin–orbit coupling a gap in r²SCAN is usually too narrow, so it needn't be nearer the real one than the gap without."], "caution": "Some of these results are doubtful; see the notes after them.", "structure": {"cell": {"a": 9.079, "b": 13.689, "c": 7.017}, "sites": [["K", "8e", 0.1446, 0.6025, 0.2033], ["Pt", "4c", 0.25, 0.25, 0.4122], ["C", "8e", 0.0403, 0.2098, 0.9174], ["C", "8e", 0.1958, 0.1102, 0.4065], ["N", "8e", 0.0827, 0.6862, 0.5754], ["N", "8e", 0.165, 0.0278, 0.3973]], "relaxed_in": "r²SCAN", "starting_structure": "a measured one from the Crystallography Open Database"}, "values": {"sites": {"K": {"Vzz_1e21_V_per_m2": 0.78, "asymmetry": 0.82, "isotope": "39K", "quadrupole_coupling_size_MHz": 1.13, "highest_NQR_line_MHz": 0.626}, "Pt": {"Vzz_1e21_V_per_m2": null}, "C1": {"Vzz_1e21_V_per_m2": -5.49, "asymmetry": 0.04}, "C2": {"Vzz_1e21_V_per_m2": -5.55, "asymmetry": 0.04}, "N1": {"Vzz_1e21_V_per_m2": -7.41, "asymmetry": 0.04, "Vzz_axis": "towards a neighbouring C", "isotope": "14N", "quadrupole_coupling_size_MHz": 3.66, "highest_NQR_line_MHz": 2.78}, "N2": {"Vzz_1e21_V_per_m2": -7.44, "asymmetry": 0.02, "Vzz_axis": "towards a neighbouring C", "isotope": "14N", "quadrupole_coupling_size_MHz": 3.68, "highest_NQR_line_MHz": 2.78}}}, "ground_state": {"method": "r²SCAN", "program": "dft", "energy_above_hull_meV_per_atom": 8, "magnetic_order": "none"}, "notes_on_the_results": {"notes": ["In 10²¹ V/m², Vzz comes out as +55.3 (asymmetry 0.06) at Pt. That isn't given as a value, since it's what is left of large parts that cancel, on which our codes have disagreed.", "By Löwdin's projections, N1's p orbital along the axis of Vzz holds 1.49 electrons, and the two across it 1.19 each on average; N2's p orbital along the axis of Vzz holds 1.49 electrons, and the two across it 1.19 each on average. These counts move charge from anions to cations, so they compare only between sites with like neighbours, and to about 0.03 electron. In our tests such counts followed large changes of a gradient, but not always those of about 10%.", "Where the asymmetry is near 1, Vzz's sign and axis say little.", "The remaining notes are on the crystal's structure and ground state.", "The ground state's band edges weren't searched for again with spin–orbit coupling, so its gap with that may be too wide."]}, "run_times": {"this_property": ["r²SCAN single point with electric field gradients (44 atoms, 48 k-points): 10 s on 16 vCPUs (AMD EPYC).", "r²SCAN single point (44 atoms, 48 k-points): 32 s on 16 vCPUs (AMD EPYC).", "Together these used 11 vCPU-minutes."]}}